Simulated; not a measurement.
{"formula": "Mg2ScCr3Se8", "space_group": "R-3m", "property": "band gap", "method": {"name": "HSE06, without phonons or spin–orbit coupling", "program": "dft", "known_error": "In our tests on 44 magnetic insulators of 3d metals, HSE06 missed the measured gap, mostly an edge of absorption, by 0.7 eV on average, and was usually too wide."}, "notes": ["Whether the gap is direct is judged in the zone of the magnetic cell, which is twice as large as the crystal's primitive cell and folds its bands.", "HSE06 can open a false gap in a magnetic chalcogenide, pnictide or intermetallic compound of V, Cr, Fe, Co or Ni that is really a metal, or make a real gap far too wide: in one of our tests three times the measured one.", "The remaining notes are on the crystal's structure and ground state.", "r²SCAN can choose the wrong magnetic order, or give one to a crystal that really has none."], "structure": {"cell": {"a": 7.665, "c": 18.763}, "sites": [["Mg", "6c", 0, 0, 0.3758], ["Sc", "3a", 0, 0, 0], ["Cr", "9d", 0.5, 0, 0.5], ["Se", "6c", 0, 0, 0.2376], ["Se", "18h", 0.155, 0.845, 0.0915]], "relaxed_in": "r²SCAN", "starting_structure": "a calculated one, made by putting other elements into a structure from the Materials Project or the Crystallography Open Database and relaxing it with the learned potential PET-OMat"}, "values": {"band_gap_eV": 1.86, "gap_type": "indirect", "least_direct_gap_eV": 2.19}, "ground_state": {"method": "r²SCAN", "program": "dft", "energy_above_hull_meV_per_atom": 21, "band_gap_eV": 1.35, "magnetic_order": "antiferromagnetic"}, "run_times": {"this_property": ["HSE06 single point with band energies (28 atoms, 16 k-points, bands at 4 k-points, spin-polarised): 77 s on 32 vCPUs (AMD EPYC)."]}}